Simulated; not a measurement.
{"formula": "YPd2Sb", "space_group": "Fm-3m", "property": "core-level shift in X-ray photoemission", "of": {"line": "Y 3d", "reference": "yttrium, in space group 194"}, "method": {"name": "r²SCAN without spin–orbit coupling, with a core electron lifted to the Fermi level on one atom in a supercell of 32 atoms, and the valence electrons relaxed (ΔSCF). Our own script subtracts the reference crystal's result", "program": "VASP 6.6.1", "known_error": "In our tests on 43 lines of metals it missed the measured shifts by 0.3 eV on average, and Pd's and Pt's in intermetallics were about 0.6 too high."}, "notes": ["A positive shift is a higher binding energy than the reference's. The initial-state part is from the level's depth in the ground state, and the screening part is positive where the hole is screened less well than in the reference. Satellites, vibrations and surfaces are left out.", "The level's depth is from the crystal's own cell, and the screening part from two runs of the supercell with the same settings, with the hole and without. There the hole's atom is a species of its own, and the others may have softer PAW files.", "The reference was calculated at its measured structure."], "structure": {"cell": {"a": 6.773}, "sites": [["Y", "4a", 0, 0, 0], ["Pd", "8c", 0.25, 0.25, 0.25], ["Sb", "4b", 0.5, 0.5, 0.5]], "relaxed_in": "r²SCAN", "starting_structure": "a calculated one from the Materials Cloud three-dimensional crystals database, as copied in the data set Massive Atomic Diversity"}, "values": {"binding_energy_from_the_fermi_level_eV": 156.35, "binding_energy_shift_eV": 0.55, "initial_state_part_eV": 0.13, "screening_part_eV": 0.43, "counted_from": "the Fermi level", "reference_counted_from": "the Fermi level"}, "ground_state": {"method": "r²SCAN", "program": "our DFT code", "energy_above_hull_meV_per_atom": 120, "magnetic_order": "none"}, "run_times": {"this_property": ["VASP, r²SCAN ground state with its core levels, 2 runs: 54 s (2 atoms, 3,888 k-points) and 57 s (4 atoms, 14×14×14 k-mesh) on 16 vCPUs.", "VASP, r²SCAN ΔSCF core-level binding energy from a ground state and a core-hole run, 2 runs: 6.4 min (32 atoms, 4×4×4 k-mesh) and 9.4 min (36 atoms, 3×3×3 k-mesh) on 16 vCPUs (AMD EPYC).", "Together these used 4.7 vCPU-hours.", "Its runs, timed or not, include those on its reference."]}}